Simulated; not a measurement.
{"formula": "MnCo3Ga4", "space_group": "P4/mmm", "property": "surface energy and work function", "of": {"face": "(0 0 1)", "terminations": ["Mn, with Ga at 1.66 Å beneath it as cut", "Ga, with Co at 1.37 Å, Ga at 2.79 Å, Co at 4.19 Å, Ga at 5.59 Å and Co at 7.01 Å beneath it as cut"]}, "method": {"name": "r²SCAN on a slab", "program": "dft", "known_error": "In our r²SCAN tests on four faces of Fe and Ni, work functions were 0.25 to 1.0 eV too low, and Fe's mean surface energy matched measurement; other magnets' are untested."}, "notes": ["The slab was started in the crystal's magnetic order, and no other was tried at the face.", "The surface stress is rough: in our test on one face of a metal, it went from 0.8 to 1.9 N/m with the mesh and the thickness.", "The moments are sizes, for each element's outermost atoms, however deep those lie. Each is within a sphere whose radius is about 0.4 of its atom's shortest bond, so a change in that bond at the face changes the value by that alone.", "The cut breaks 48.0 Mn–Ga (2.63 Å) bonds per nm², for the two new faces together.", "The slab's two sides differ, so its energy and stress are their means, and any pair of numbers is in the order of the terminations.", "The slab is bare and stoichiometric. A learned potential (PET-OMat) chose its cut and starting positions, from which r²SCAN relaxed it, with its middle held. A reconstruction may have been missed, and no other thickness was tried.", "The remaining notes are on the crystal's structure and ground state.", "r²SCAN puts the magnetic metals Cr, Fe and Co too low in energy beside many of their compounds, so one that has been made can seem unstable, most of all where that element is among its competing phases.", "r²SCAN can give a metal moments that are too large, or that the real one lacks, and can choose the wrong order."], "structure": {"cell": {"a": 2.887, "c": 11.696}, "sites": [["Mn", "1a", 0, 0, 0], ["Co", "1b", 0, 0, 0.5], ["Co", "2g", 0, 0, 0.2593], ["Ga", "2h", 0.5, 0.5, 0.1417], ["Ga", "2h", 0.5, 0.5, 0.3801]], "relaxed_in": "r²SCAN", "starting_structure": "a calculated one from the Alexandria database", "slab": {"atoms": 8, "thickness_A": 11.7, "surface_cell": {"a": 2.89, "b": 2.89, "gamma": 90.0}}}, "values": {"mean_surface_energy_J_per_m2": 1.58, "work_function_eV": [3.63, 3.97], "mean_tensile_surface_stress_averaged_over_directions_N_per_m": 1.2, "outer_atoms_move_out_from_slab_middle_A": [{"Mn": 0.01}, {"Ga": -0.01}], "moment_within_spheres_of_topmost_atoms_μB": [{"Mn": 3.86, "Co": 0.76}, {"Mn": 3.86, "Co": 0.94}], "their_moment_within_spheres_in_the_crystal_μB": [{"Mn": 3.19, "Co": 0.85}, {"Mn": 3.19, "Co": 0.85}]}, "ground_state": {"method": "r²SCAN", "program": "dft", "energy_above_hull_meV_per_atom": 39, "magnetic_order": "ferrimagnetic"}, "notes_on_the_results": {"notes": ["Another cut of this face gives 1.48 J/m²."]}, "run_times": {"this_property": ["The learned potential PET-OMat, first guess at the structure, which DFT may not use (8 atoms): 10 s on 4 vCPUs (AMD EPYC).", "The learned potential PET-OMat, screening and relaxations of candidate slabs, 3 runs (at most 96 atoms): from 18 s (1 face) to 2.6 min (15 faces) on 16 vCPUs, summing to 3.3 min.", "r²SCAN relaxation in a fixed cell, 5 runs (spin-polarised, cell with vacuum): from 15 s (8 atoms, 169 k-points, 4 steps) to 4.1 min (48 atoms, 39 k-points, 6 steps) on 16 vCPUs (Intel Xeon), summing to 11 min.", "r²SCAN single point, 3 runs (spin-polarised): from 3 s (8 atoms, 2,166 k-points) to 10 s (48 atoms, 76 k-points, cell with vacuum) on one H100 GPU, summing to 18 s.", "r²SCAN single point, 2 runs (8 atoms, spin-polarised): 48 s (361 k-points, cell with vacuum) and 2.6 min (2,432 k-points) on 4 vCPUs (Intel Xeon).", "r²SCAN single point, 4 runs (spin-polarised): from 30 s (8 atoms, 2,185 k-points) to 4.0 min (32 atoms, 95 k-points, cell with vacuum) on 16 vCPUs (Intel Xeon), summing to 8.2 min.", "Together these used 6.2 vCPU-hours and 18 s of an H100.", "These runs were for 5 cuts of its faces together."]}}